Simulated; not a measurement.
{"formula": "Cu2MgO4", "space_group": "I4_1/a", "property": "point defect", "of": {"defect": "F on O's site"}, "method": {"name": "r²SCAN supercell at one k-point, searched from several starting structures in PBEsol, corrected for its size, and set against HSE06's band edges", "program": "VASP 6.6.1, with our DFT code for the band edges and the permittivity, and pydefect 0.10.1 for the correction", "known_error": "Twenty donors' levels were 0.15 eV from measured ones on average, but the seven deeper than 0.1 eV were 0.4 off and the worst 1.4; formation energies were 0.5 eV off for Schottky and Frenkel pairs, nearly all in halides, and a like calculation of neutral oxygen vacancies was 0.8 eV off."}, "notes": ["Charges from +1 to −1 were calculated, in a supercell of 84 atoms whose images lie 9.7 Å apart. There, at one mean-value k-point, away from Γ, VASP relaxed ten defect structures with PBEsol, and then, with r²SCAN, the best at each charge that the defect held. A relaxation stops, often at its first step in the second functional, once it is predicted to gain under 4 meV more in the first or 8 meV in the second, and that gain is counted. One that runs out of steps may have up to 50 meV left. The size correction (after Kumagai and Oba) uses a static permittivity of 11 to 24 by axis.", "Only the nearest neighbours are listed, so longer bonds may be left out.", "The remaining notes are on the crystal's structure and ground state.", "In our tests on oxides and fluorides of Cu or Ag that is beyond divalent, the gap in r²SCAN was typically 45 to 65% narrower than HSE06's, which may itself be too wide."], "caution": "Some of these results are doubtful; see the notes after them.", "values": {"host_band_gap_eV": 2.12, "stable_charges": [1, 0], "further_charges_may_be_stable": true, "transition_levels": [{"charges": "+1/0", "above_valence_band_eV": null, "below_conduction_band_eV": null}], "formation_energy_with_fermi_level_at_valence_band_top_eV": {"+1": -0.27, "0": null}, "formation_energy_with_fermi_level_in_mid_gap_eV": 0.79, "growth_for_these_energies": {"chemical_potentials_from_elements_at_0_K_eV": {"F": -2.78, "O": 0.0}, "in_equilibrium_with": ["the phases into which the crystal would decompose, in its place", "solid MgO from the Materials Project", "solid MgF₂ from the Materials Project"]}, "unpaired_electrons": {"+1": 0, "0": 1}}, "structure": {"origin_choice": 2, "cell": {"a": 5.368, "c": 9.313}, "sites": [["Cu", "8c", 0, 0, 0], ["Mg", "4b", 0, 0.25, 0.625], ["O", "16f", 0.1569, 0.0468, 0.8272]], "relaxed_in": "r²SCAN", "starting_structure": "a calculated one from the Materials Project"}, "ground_state": {"method": "r²SCAN", "program": "our DFT code", "energy_above_hull_meV_per_atom": 12, "magnetic_order": "none"}, "notes_on_the_results": {"notes": ["Aligned by the mean electrostatic potential, HSE06's valence-band top lies 0.93 eV below r²SCAN's, and its conduction-band bottom 0.33 eV above r²SCAN's, whose gap is 0.86 eV with the supercell's settings. Unless it is said below, a deep level stays put while those edges move, so its depth changes by that edge's shift.", "It isn't known whether the defect can turn negative.", "At a charge of +1, it has 2 Cu at 1.91 Å and 1 Mg at 2.27 Å, where O had 2 Cu at 1.83 Å and 1 Mg at 2.19 Å. At a charge of 0 the defect has the localised electron. 24% of its orbital is on one Cu, with 10% on another Cu and 21% in all on three O nearby. The first Cu's 3 bonds to O, of 1.79 to 1.83 Å, lengthen by 0.03 Å, and its bond to F, of 1.91 Å, lengthens by 0.03 Å.", "By these energies the crystal can't form from O₂ at 1000 K and 1 bar (−1.10 eV for O), so, of the growths that its competing phases allow, the one that needs the least of that gas is taken, whether or not it is the best. These energies put the crystal 10 meV per atom above its competing phases of other formulas, which is within the functional's error, so it is taken as level with them, which narrows the chemical potentials' range or fixes them.", "The following capture's numbers are only for information, and aren't settled, since the energy of one of its two charges isn't. At a charge of 0 the defect can capture a hole from the valence-band top, which frees 1.76 eV. The atoms then move, by 0.7 amu^½ Å in mass-weighted distance, and give 0.16 eV to phonons, so the emission peaks at 1.60 eV. Of that relaxation, 0.08 eV is the correction for the cell's size, mostly for the ions' polarisation beyond it. The motion and its forces are only those within the cell. They relax too little within the cell for the phonons' energy to be told from noise, but by a classical estimate the band is 0.21 eV wide at half its height at 300 K. As it came, that energy is 52 meV, for a Huang–Rhys factor of 3.1, which is only for information. The two states' parabolas cross 4.1 eV up, which is the classical barrier to capture without light. Any error in HSE06's gap passes into these energies.", "At a charge of −1 the extra electrons spread widely from each of the search's usual starting structures that settled in PBEsol, whose conduction band lies too low. So four distorted starting structures were relaxed again at a k-point where that band lies 0.20 eV higher. None gave a settled structure with those electrons localised in the gap. A DX centre isn't ruled out.", "At a charge of 0 the electron is loosely trapped. In our tests such ones came out up to 1.1 eV deeper than in HSE06, so that charge's energy and levels aren't settled.", "These numbers aren't settled, and are only for information. With the Fermi level at the valence-band top, the formation energy came out at 1.49 eV at a charge of 0. A localised carrier's energy is from an orbital of the distorted cell without it, and moves with its band edge from r²SCAN to HSE06. Counted from the valence-band top, the runs put the level (+1/0) at 1.76 eV.", "With the Fermi level less than 0.27 eV above the valence-band top its energy is below zero, so it would form until it had pushed the Fermi level back.", "The remaining notes are on the crystal's structure and ground state.", "The crystal's relaxation moved far from the starting structure."]}, "run_times": {"this_property": ["Our DFT code, r²SCAN single point (14 atoms, 75 k-points): 6 s on 4 vCPUs (AMD EPYC).", "Our DFT code, HSE06 single point with band energies (14 atoms, 5×5×5 k-mesh, bands at 1 k-point): 52 s on 16 vCPUs (AMD EPYC).", "Our DFT code, r²SCAN single point with band energies (14 atoms, 128 k-points, bands at 4 k-points): 9 s on 4 vCPUs (AMD EPYC).", "Our DFT code, r²SCAN DFPT Γ-point phonons, permittivity and Born charges with their ground state (14 atoms, 6×6×6 k-mesh, further k-points of its own for the field's response): 41 s on 16 vCPUs (AMD EPYC).", "pydefect, finite-size charge corrections, 13 runs: 2 to 4 s each on 4 vCPUs (AMD EPYC), summing to 36 s.", "Its runs, timed or not, include those on the perfect crystal, and any on an element, but not those behind its hull of competing phases."]}}